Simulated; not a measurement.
{"formula": "Sc4O", "space_group": "Cmce", "property": "phonon spectrum", "method": {"name": "harmonic phonons by finite displacements in r²SCAN", "program": "The DFT code for the forces and phonopy 4.13 for the interpolation, with our own scripts for the force constants and sums", "known_error": "In our tests on crystals that r²SCAN makes magnetic metals, the highest optical frequency at Γ, without any longitudinal shift, was typically 4% from the measured one and at worst 19% (12 crystals), but it gave a stable ferromagnet (hcp Co) a large imaginary mode in two programs."}, "notes": ["The force constants are from frozen waves at 6 distinct wavevectors, on a superlattice that is at least 10 Å across.", "The electrons are smeared by 0.15 eV, which weakens any anomaly that comes from the Fermi surface.", "The sums over the modes are given whether or not the crystal survives to each temperature, and leave out anharmonicity, thermal expansion, the electrons' part and the spins' part.", "The k-points can move a metal's low modes far: in our tests a denser mesh raised one by half in one metal, and made a large imaginary one real in another.", "The spectrum is that of this magnetic state, and weak moments that the real metal lacks could hide an instability.", "An instability that the Fermi surface causes between the calculated wavevectors could be missed, as could a weak one to a uniform strain.", "The Debye temperature is that of a Debye spectrum with the same mean frequency, and can lie far from the usual one, which rests on the sound waves.", "The dispersion's lines are in the reciprocal axes of the conventional cell, and run from Γ up to the wave that doubles the primitive cell. A point with * is interpolated, which is least sure for the lowest branches, and can make a real mode imaginary.", "Wavevectors q are in the reciprocal axes of the conventional cell. After ≡ comes the shortest equivalent one.", "The remaining notes are on the crystal's structure and ground state.", "r²SCAN can give a metal moments that are too large, or that the real one lacks, and can choose the wrong order."], "caution": "The crystal's structure or ground state is in some doubt; see the notes after the results.", "structure": {"cell": {"a": 6.4, "b": 11.4, "c": 5.305}, "sites": [["Sc", "8e", 0.25, 0.0706, 0.25], ["Sc", "8f", 0, 0.1681, 0.7818], ["O", "4a", 0, 0, 0]], "relaxed_in": "r²SCAN", "starting_structure": "a calculated one from the Alexandria database"}, "values": {"has_imaginary_modes": false, "highest_frequency_cm-1": 377, "optical_frequencies_at_gamma_cm-1": [84, 115, 126, 151, 167, 185, 187, 194, 199, 204, 213, 214, 218, 229, 232, 237, 238, 241, 252, 264, 324, 326, 334, 342, 346, 356, 376], "frequencies_at_zone_boundary_cm-1": {"q = (1, 0, 0) ≡ (0, 1, 0)": [59, 92, 107, 127, 148, 150, 152, 154, 173, 178, 182, 183, 191, 208, 216, 219, 220, 221, 221, 223, 228, 235, 268, 323, 330, 345, 351, 356, 356, 377], "q = (1/2, 1/2, 0)": [98, 98, 101, 101, 147, 147, 164, 164, 175, 175, 182, 182, 195, 195, 202, 202, 216, 216, 233, 233, 236, 236, 289, 289, 340, 340, 356, 356, 358, 358], "q = (0, 0, 1/2)": [98, 98, 106, 106, 150, 150, 152, 152, 167, 167, 177, 177, 186, 186, 193, 193, 211, 211, 224, 224, 246, 246, 292, 292, 348, 348, 353, 353, 368, 368], "q = (1, 0, 1/2) ≡ (0, 1, 1/2)": [117, 117, 120, 120, 138, 138, 147, 147, 155, 155, 181, 181, 194, 194, 208, 208, 216, 216, 216, 216, 221, 221, 291, 291, 345, 345, 356, 356, 368, 368], "q = (1/2, 1/2, 1/2)": [120, 120, 132, 132, 144, 144, 156, 156, 158, 158, 181, 181, 191, 191, 196, 196, 215, 215, 217, 217, 240, 240, 280, 280, 345, 345, 359, 359, 369, 369]}, "dispersion_cm-1": {"(ζ, 0, 0)": {"ζ = 0": [0, 0, 0, 84, 115, 126, 151, 167, 185, 187, 194, 199, 204, 213, 214, 218, 229, 232, 237, 238, 241, 252, 264, 324, 326, 334, 342, 346, 356, 376], "ζ = 1/2*": [91, 92, 118, 119, 121, 148, 155, 165, 168, 176, 187, 195, 197, 197, 199, 209, 218, 224, 225, 229, 233, 238, 280, 295, 334, 346, 354, 355, 359, 361], "ζ = 1": [59, 92, 107, 127, 148, 150, 152, 154, 173, 178, 182, 183, 191, 208, 216, 219, 220, 221, 221, 223, 228, 235, 268, 323, 330, 345, 351, 356, 356, 377]}, "(0, ζ, 0)": {"ζ = 0": [0, 0, 0, 84, 115, 126, 151, 167, 185, 187, 194, 199, 204, 213, 214, 218, 229, 232, 237, 238, 241, 252, 264, 324, 326, 334, 342, 346, 356, 376], "ζ = 1/2*": [38, 55, 94, 99, 130, 132, 147, 152, 172, 190, 190, 199, 200, 206, 217, 219, 222, 227, 231, 231, 238, 242, 267, 327, 330, 336, 347, 350, 356, 376], "ζ = 1": [59, 92, 107, 127, 148, 150, 152, 154, 173, 178, 182, 183, 191, 208, 216, 219, 220, 221, 221, 223, 228, 235, 268, 323, 330, 345, 351, 356, 356, 377]}, "(0, 0, ζ)": {"ζ = 0": [0, 0, 0, 84, 115, 126, 151, 167, 185, 187, 194, 199, 204, 213, 214, 218, 229, 232, 237, 238, 241, 252, 264, 324, 326, 334, 342, 346, 356, 376], "ζ = 1/4*": [58, 61, 80, 89, 126, 141, 155, 162, 173, 184, 185, 186, 186, 205, 206, 214, 222, 225, 228, 228, 240, 250, 275, 310, 342, 344, 346, 350, 354, 376], "ζ = 1/2": [98, 98, 106, 106, 150, 150, 152, 152, 167, 167, 177, 177, 186, 186, 193, 193, 211, 211, 224, 224, 246, 246, 292, 292, 348, 348, 353, 353, 368, 368]}}, "density_of_states": {"bin_width_cm-1": 20, "percent_of_modes": [0, 0, 1, 1, 3, 6, 6, 9, 9, 13, 13, 11, 2, 2, 3, 1, 2, 13, 5]}, "mean_frequency_cm-1": 219, "mean_frequency_by_element_cm-1": {"Sc": 191, "O": 332}, "debye_temperature_of_the_mean_frequency_K": 420, "widest_gap_cm-1": 0, "zero_point_energy_meV_per_atom": 40.7, "vibrational_free_energy_meV_per_atom": {"50 K": 41, "100 K": 39, "200 K": 25, "298 K": 2, "600 K": -110, "1000 K": -318}, "vibrational_entropy_J_per_K_mol_atoms": {"50 K": 1.4, "100 K": 6.8, "200 K": 18.3, "298 K": 26.8, "600 K": 43.3, "1000 K": 55.8}, "isochoric_heat_capacity_J_per_K_mol_atoms": {"50 K": 3.9, "100 K": 12.3, "200 K": 20.1, "298 K": 22.5, "600 K": 24.3, "1000 K": 24.7}, "isochoric_specific_heat_at_298_K_J_per_g_K": 0.575, "mean_on_site_force_constant_N_per_m": {"Sc": 106, "O": 108}, "rms_displacement_along_one_axis_at_298_K_Å": {"Sc": 0.085, "O": 0.086}, "rms_displacement_along_one_axis_at_0_K_Å": {"Sc": 0.047, "O": 0.059}, "rms_displacement_by_axis_at_298_K_Å": {"Sc": {"a": 0.084, "b": 0.082, "c": 0.09}, "O": {"a": 0.088, "b": 0.086, "c": 0.082}}}, "ground_state": {"method": "r²SCAN", "program": "dft", "energy_above_hull_meV_per_atom": 20, "magnetic_order": "ferromagnetic", "kind_of_order_is_decided_in_this_method": false}, "notes_on_the_results": {"notes": ["The zone's boundary is listed only where a wave doubles the cell. The softest mode there has 91% of its kinetic energy on Sc, and moves the atoms mostly along a.", "The spectrum has no gap wider than 6 cm⁻¹.", "The forces are those of its calculated ferromagnetic order at 0 K.", "The remaining notes are on the crystal's structure and ground state.", "The magnetic order is undecided, since the lowest states are too close to rank with confidence."]}, "run_times": {"this_property": ["r²SCAN single point, 46 runs (spin-polarised): from 17 s (10 atoms, 512 k-points) to 10 min (20 atoms, 256 k-points) on 16 vCPUs, summing to 3.5 h.", "phonopy, phonon spectrum and thermal properties from given force constants (10 atoms): 4 s on 4 vCPUs (AMD EPYC).", "phonopy, phonon density of states from given force constants (10 atoms): 3 s on 4 vCPUs (AMD EPYC).", "phonopy, phonon dispersion from given force constants (10 atoms): 3 s on 4 vCPUs (AMD EPYC).", "Together these used 56 vCPU-hours."]}}